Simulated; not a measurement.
{"formula": "HgGa2TeS3", "space_group": "P1", "property": "orbital make-up of the electronic states", "method": {"name": "r²SCAN+rVV10, with Löwdin's projections of the states", "program": "our DFT code", "known_error": "In our tests on 61 crystals, our DFT code and VASP agreed within 0.05 eV on a centre and 1 point on a share nine times in ten, but another choice of orbitals often changes a share by 10 to 60% of itself, and typically moves a centre by 0.1 eV, or by 0.3 for an early metal's d and 0.7 for a metal's p."}, "notes": ["Our DFT code projects the states on free atoms' orbitals, made orthogonal by Löwdin's method, and our own script averages over energy, so counts and shares are approximate.", "A shell's centre is the mean energy of the middle 80% of its filled states, over all its element's atoms, and its marks are the means around their 10% and 90% points. Its count includes its share of the bonds, so a formally empty shell has one too.", "Energies are from the valence-band top, and states are counted down to −17 eV. A shell may have gaps between its marks, so its centre is a mean and needn't be a level. Weight in a distant band can pull a mark far out, and the centre too.", "The shares of the highest filled and the lowest empty state are means over any states that are degenerate with them. Those within 0.3 eV can differ, since a flatter band nearby can outweigh that state.", "These states are calculated without spin–orbit coupling, which would split Hg 5d and Te 5p.", "The remaining notes are on the crystal's structure and ground state.", "The gap in r²SCAN+rVV10 is typically 20 to 30% too narrow, by our tests."], "caution": "Some of these results are doubtful; see the notes after them.", "values": {"filled_shells": {"Hg 5d": {"electrons_per_atom": 9.9, "centre_eV": -6.43, "lower_mark_eV": -6.9, "upper_mark_eV": -5.0}, "Ga 4s": {"electrons_per_atom": 1.0, "centre_eV": -7.45, "lower_mark_eV": -13.3, "upper_mark_eV": -3.9}, "Ga 4p": {"electrons_per_atom": 1.8, "centre_eV": null, "lower_mark_eV": null, "upper_mark_eV": -1.5}, "Te 5s": {"electrons_per_atom": 1.7, "centre_eV": -10.43, "lower_mark_eV": -11.3, "upper_mark_eV": -4.8}, "Te 5p": {"electrons_per_atom": 4.3, "centre_eV": -1.93, "lower_mark_eV": -5.4, "upper_mark_eV": -0.4}, "S 3p": {"electrons_per_atom": 4.7, "centre_eV": -2.65, "lower_mark_eV": -6.1, "upper_mark_eV": -0.7}}, "shares_within_0.3_eV_of_the_valence_band_top_percent": {"S 3p": 47, "Te 5p": 40, "Ga 4p": 4, "Hg 5d": 2, "Te 5s": 2, "Ga 4s": 1, "the rest": 3}, "shares_within_0.3_eV_of_the_conduction_band_bottom_percent": {"S 3p": 17, "Ga 4s": 16, "Te 5p": 11, "Te 5s": 3, "Ga 4p": 3, "the rest": 49}, "shares_of_the_highest_filled_state_percent": {"S 3p": 55, "Te 5p": 34, "Ga 4p": 4, "Hg 5d": 3, "Te 5s": 2, "the rest": 3}, "shares_of_the_lowest_empty_state_percent": {"Ga 4s": 18, "S 3p": 14, "Te 5p": 11, "Te 5s": 4, "Ga 4p": 1, "the rest": 52}}, "structure": {"cell": {"a": 5.641, "b": 5.814, "c": 6.498, "alpha": 113.61, "beta": 113.58, "gamma": 92.32}, "sites": [["Hg", "1a", 0, 0, 0], ["Ga", "1a", 0.5015, 0.4827, 0.9919], ["Ga", "1a", 0.7597, 0.2672, 0.511], ["Te", "1a", 0.3874, 0.8505, 0.3039], ["S", "1a", 0.1259, 0.1492, 0.7278], ["S", "1a", 0.6049, 0.5872, 0.7299], ["S", "1a", 0.8544, 0.3882, 0.2528]], "relaxed_in": "r²SCAN+rVV10", "starting_structure": "a calculated one from the Open Quantum Materials Database"}, "ground_state": {"method": "r²SCAN+rVV10", "program": "our DFT code", "energy_above_hull_meV_per_atom": 52, "magnetic_order": "none"}, "notes_on_the_results": {"notes": ["Part of Ga 4p lies far down, among the s bands, which pull its lower mark down to −12.7 eV, and can pull its centre too, which comes out at −5.75 eV, so neither is given as a value.", "The rest of the states lies in shells that aren't named, such as most elements' outer s, or in no orbital, as between the atoms. At the conduction-band bottom it is so large that the named shells are a poor description. Most metals' empty p shells aren't projected on, so their neighbours' counts and shares take in part of that weight."]}, "run_times": {"this_property": ["Our DFT code, r²SCAN+rVV10 single point with density of states (7 atoms, 5×5×5 k-mesh, 11×11×11 k-mesh for the density of states): 33 s on 16 vCPUs (AMD EPYC)."]}}